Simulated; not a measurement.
{"material": "amorphous SiO₂/largely crystalline HfO₂ with an oxide layer of 75% Ge and 25% Be", "family": "dipole layers between amorphous silica and largely crystalline hafnia", "design": {"dopant": "Ge", "codopant": "Be", "share": 25}, "added_cations_1e14_per_cm2": {"Be": 1.81, "Ge": 5.44}, "method": "Learned potentials made this structure. NEP89 quenched the two films, and PET-MAD relaxed them, and then, with every mass set to 25 u, melted the middle of the stack at 5000 K, held it at 3200 K for 4.5 ps, cooled it to 1400 K in 9 ps and then to 100 K, and relaxed it. r²SCAN at 500 eV (PAW, Γ point, dipole correction) then relaxed it for up to 12 steps, towards 0.12 eV/Å. Atoms tagged 0 stayed where the potentials put them, and those tagged 2 moved as one body. The undoped stacks' and crystalline oxides' values were calculated beforehand in the DFT code, with the same PAW files. A threshold shift is the vacuum step of a blank, which is the same stack with a layer of HfO₂, less this stack's.", "check_against_measurements": "This method missed its check: for six elements, differences between mean shifts were 0.32 V off, where 0.25 was allowed and predicting no change gives 0.44. That supports a large change's direction, and not its size. The other quantities are unchecked. No measured shift was compared for Be. No measured shift was compared for Ge.", "limits": "There is no silicon channel, gate metal or fixed charge, and the layer was put at the interface by hand. The potentials have no explicit long-range electrostatics. PET-MAD's energies favour large dipoles more than r²SCAN's do, so it probably exaggerates differences between layers. The slab's free faces can set its gap. The melt's height is fixed by an assumed volume for each oxide, which the added thickness mostly repeats.", "note": "This is one small glass. Its step scatters from glass to glass by 0.6 to 1.2 V, depending on the layer, so only the mean of many is a prediction. A state's shares are as the DFT code divides it among the atoms, and another division would give other shares.", "zero_of_the_shifts": "The blank only adds HfO₂ to HfO₂, which should shift nothing, yet its vacuum step lies 0.26 ± 0.05 V from that of the stack with no layer, for an unknown cause. So the zero of these shifts is unsure by about that much, and those from the blank were mostly more negative than the measured ones. This layer's mean shift is negative from the blank and positive from the stack with no layer, so the calculation doesn't show which way it moves a threshold.", "threshold_shift_of_all_cells_V": {"mean": -0.013, "standard_error": 0.083, "cells": 125, "mean_from_the_stack_with_no_layer": 0.26}, "r2SCAN": {"vacuum_step_hafnia_less_silica_eV": -1.45, "slab_gap_eV": 4.131, "highest_filled_state_shares": {"O": 0.92, "Si": 0.0, "Hf": 0.06, "Ge": 0.0, "Be": 0.02}, "lowest_empty_state_shares": {"O": 0.41, "Si": 0.0, "Hf": 0.56, "Ge": 0.02, "Be": 0.0}, "threshold_shift_V": -0.404, "largest_force_left_eV_per_angstrom": 0.083, "dopants": {"Be": {"effective_coordination_number": 2.76, "oxygen_bond_angstrom": 1.533, "share_of_its_oxygens_on_Si": 0.5, "share_of_its_oxygens_on_Hf": 0.5}, "Ge": {"effective_coordination_number": 3.97, "oxygen_bond_angstrom": 1.756, "share_of_its_oxygens_on_Si": 0.24, "share_of_its_oxygens_on_Hf": 0.67}}, "Si_O_Si_bridges": 42, "oxygens_on_one_Si": 12, "O_O_bonds": 0}, "structure_from_the_learned_potentials": {"cell_angstrom": [10.5, 10.5, 29.0], "elements": "O O O O O O O O O O Si O O Si O Si O Si Si Si O O Si O Si Si O O O O O O O O O Si Si Si Si O O O O Si Si Si Si O O O O O O Si O Si Si Si O Si Si O O O Si O O O O O O O Hf O O Hf O O O Hf Hf O Hf O Hf Hf Hf Hf O Hf O O Hf O O O Hf Hf Hf O O O O O O O O O O O O Hf Hf O Hf Hf O O O Hf O O Hf O O O O O Hf O O O O O O Hf O O Hf O O O O Hf O O O O O O Ge O O Be O O Ge O Ge Be Ge O Ge O O Ge", "tags": "0000001010011001100101110011100000010111111100110101001010111010101111111112112222111122112121221122222111122212112212111111212121221221221122221111111111111111111111", "positions_angstrom": [[5.554, 1.892, 6.339], [6.562, 4.452, 5.831], [10.26, 9.547, 7.777], [0.335, 1.472, 8.896], [4.855, 10.169, 7.704], [3.696, 0.195, 5.363], [7.685, 3.737, 12.22], [0.95, 10.071, 5.45], [2.493, 8.213, 9.966], [6.982, 8.707, 7.805], [5.445, 3.518, 6.634], [4.983, 5.225, 12.666], [7.293, 8.839, 16.185], [2.313, 3.588, 6.267], [0.058, 5.784, 8.042], [3.852, 7.394, 10.04], [3.505, 7.521, 13.675], [0.138, 5.9, 6.428], [1.889, 1.726, 8.499], [4.576, 8.447, 12.821], [4.656, 7.613, 8.609], [0.054, 7.353, 10.161], [1.962, 8.134, 13.787], [7.777, 3.418, 9.593], [2.177, 0.62, 5.823], [10.296, 10.442, 9.105], [0.199, 4.614, 12.99], [5.161, 0.455, 14.864], [7.403, 1.333, 11.174], [8.821, 9.131, 5.746], [3.919, 3.954, 6.176], [5.776, 3.847, 8.224], [0.394, 7.495, 6.078], [2.238, 0.575, 7.432], [6.264, 9.827, 5.563], [8.725, 8.362, 15.529], [7.304, 8.705, 6.191], [3.254, 2.424, 11.14], [10.173, 5.882, 9.621], [1.245, 8.205, 12.353], [8.709, 0.022, 9.452], [6.229, 5.413, 10.386], [4.728, 7.917, 11.297], [4.77, 4.96, 11.11], [7.601, 5.665, 6.274], [6.919, 4.729, 9.028], [7.504, 10.341, 10.508], [6.054, 8.525, 13.415], [7.612, 5.646, 7.896], [3.627, 5.84, 10.363], [9.173, 5.46, 5.827], [7.907, 9.255, 11.609], [2.057, 3.175, 7.815], [10.387, 9.056, 6.234], [0.602, 9.87, 10.375], [5.102, 0.3, 6.22], [7.574, 8.266, 12.836], [5.566, 8.991, 8.57], [0.591, 4.771, 10.352], [1.095, 8.393, 10.755], [8.194, 2.74, 10.986], [7.103, 7.134, 5.737], [8.017, 1.588, 14.501], [1.957, 2.213, 5.401], [0.472, 3.783, 11.623], [1.336, 4.87, 5.917], [6.084, 9.79, 9.901], [7.734, 6.736, 12.448], [4.384, 3.486, 10.666], [8.648, 5.699, 10.109], [2.848, 1.583, 9.809], [8.629, 8.725, 13.965], [6.518, 1.465, 15.871], [2.781, 1.765, 14.834], [8.668, 9.875, 19.455], [1.238, 7.172, 22.104], [4.533, 7.87, 16.276], [9.617, 5.421, 17.703], [8.237, 5.806, 23.58], [9.988, 4.507, 23.209], [4.74, 1.923, 22.107], [4.74, 5.804, 23.576], [10.087, 6.004, 19.493], [4.916, 2.446, 16.876], [6.353, 2.758, 18.688], [10.44, 5.385, 14.78], [6.486, 9.756, 23.206], [6.49, 4.51, 23.207], [9.891, 9.215, 16.209], [1.265, 9.592, 16.658], [6.486, 8.283, 21.814], [4.836, 1.403, 19.765], [1.237, 1.921, 22.109], [8.273, 6.859, 19.999], [1.236, 8.612, 23.63], [8.236, 0.554, 23.584], [6.831, 10.363, 19.555], [9.935, 0.971, 19.382], [9.986, 9.758, 23.207], [2.989, 3.033, 21.823], [9.988, 3.033, 21.821], [8.235, 8.613, 23.626], [4.741, 3.363, 23.634], [3.718, 9.819, 12.798], [2.953, 9.193, 19.42], [1.824, 7.87, 17.364], [4.591, 6.682, 20.017], [4.734, 0.554, 23.579], [9.988, 8.283, 21.817], [2.988, 8.284, 21.817], [1.138, 4.549, 19.26], [8.237, 7.171, 22.102], [3.289, 5.1, 19.612], [1.903, 9.435, 14.717], [4.737, 7.172, 22.103], [2.989, 4.507, 23.209], [1.273, 1.674, 20.084], [1.238, 5.802, 23.578], [2.423, 2.824, 17.768], [6.447, 5.963, 19.559], [3.72, 4.946, 15.136], [1.19, 7.148, 19.884], [3.079, 6.568, 16.113], [7.202, 3.202, 16.812], [8.238, 3.364, 23.634], [7.91, 1.847, 19.913], [9.985, 5.754, 21.622], [2.997, 0.332, 17.206], [8.238, 1.921, 22.109], [3.242, 5.718, 17.822], [1.237, 3.361, 23.637], [2.98, 0.505, 21.623], [0.756, 10.359, 18.427], [2.988, 5.756, 21.623], [9.983, 0.505, 21.624], [2.866, 0.563, 19.355], [4.737, 8.612, 23.63], [6.485, 0.505, 21.623], [7.824, 5.102, 16.687], [5.03, 4.177, 19.47], [1.235, 0.553, 23.581], [6.489, 5.755, 21.62], [6.49, 3.034, 21.82], [2.986, 9.759, 23.208], [7.501, 4.438, 18.893], [0.977, 4.42, 16.142], [5.993, 3.166, 14.316], [9.017, 6.739, 15.584], [10.057, 2.459, 17.971], [4.049, 1.759, 12.365], [7.754, 3.182, 13.893], [6.775, 0.83, 17.778], [6.465, 5.666, 15.214], [2.066, 8.077, 18.946], [1.36, 6.9, 14.718], [9.792, 2.679, 11.306], [6.008, 8.123, 17.118], [5.902, 8.836, 18.696], [5.25, 4.804, 14.366], [7.684, 5.877, 11.261], [3.857, 0.782, 13.778], [8.741, 4.244, 14.902], [0.806, 3.63, 17.734], [6.653, 6.544, 17.619], [1.898, 3.046, 11.756], [3.305, 1.929, 16.516]]}, "structure_after_r2SCAN": {"cell_angstrom": [10.5, 10.5, 29.0], "elements": "O O O O O O O O O O Si O O Si O Si O Si Si Si O O Si O Si Si O O O O O O O O O Si Si Si Si O O O O Si Si Si Si O O O O O O Si O Si Si Si O Si Si O O O Si O O O O O O O Hf O O Hf O O O Hf Hf O Hf O Hf Hf Hf Hf O Hf O O Hf O O O Hf Hf Hf O O O O O O O O O O O O Hf Hf O Hf Hf O O O Hf O O Hf O O O O O Hf O O O O O O Hf O O Hf O O O O Hf O O O O O O Ge O O Be O O Ge O Ge Be Ge O Ge O O Ge", "tags": "0000001010011001100101110011100000010111111100110101001010111010101111111112112222111122112121221122222111122212112212111111212121221221221122221111111111111111111111", "positions_angstrom": [[5.554, 1.892, 6.339], [6.562, 4.452, 5.831], [10.26, 9.547, 7.777], [0.335, 1.472, 8.896], [4.855, 10.169, 7.704], [3.696, 0.195, 5.363], [7.592, 3.606, 12.274], [0.95, 10.071, 5.45], [2.32, 8.012, 9.833], [6.982, 8.707, 7.805], [5.445, 3.518, 6.634], [4.844, 5.194, 12.621], [7.005, 8.559, 16.2], [2.313, 3.588, 6.267], [0.058, 5.784, 8.042], [3.752, 7.33, 9.959], [3.346, 7.432, 13.612], [0.138, 5.9, 6.428], [1.889, 1.726, 8.499], [4.365, 8.415, 12.769], [4.656, 7.613, 8.609], [-0.186, 7.42, 10.086], [1.775, 7.936, 13.735], [7.721, 3.389, 9.61], [2.177, 0.62, 5.823], [10.296, 10.442, 9.105], [0.028, 4.499, 13.005], [4.827, 0.303, 14.867], [7.35, 1.284, 11.171], [8.821, 9.131, 5.746], [3.919, 3.954, 6.176], [5.776, 3.847, 8.224], [0.394, 7.495, 6.078], [2.238, 0.575, 7.432], [6.264, 9.827, 5.563], [8.46, 8.153, 15.554], [7.304, 8.705, 6.191], [3.178, 2.404, 11.142], [10.061, 5.907, 9.591], [1.115, 8.038, 12.272], [8.715, -0.009, 9.481], [6.164, 5.387, 10.373], [4.529, 7.911, 11.244], [4.704, 4.904, 11.061], [7.601, 5.665, 6.274], [6.919, 4.729, 9.028], [7.498, 10.301, 10.518], [5.858, 8.559, 13.324], [7.612, 5.646, 7.896], [3.597, 5.758, 10.246], [9.173, 5.46, 5.827], [7.878, 9.235, 11.644], [2.057, 3.175, 7.815], [10.387, 9.056, 6.234], [0.628, 9.858, 10.362], [5.102, 0.3, 6.22], [7.393, 8.247, 12.822], [5.566, 8.991, 8.57], [0.475, 4.857, 10.404], [0.981, 8.324, 10.687], [8.123, 2.697, 10.998], [7.103, 7.134, 5.737], [7.731, 1.374, 14.516], [1.957, 2.213, 5.401], [0.367, 3.775, 11.599], [1.336, 4.87, 5.917], [6.081, 9.747, 9.914], [7.532, 6.724, 12.404], [4.374, 3.399, 10.687], [8.528, 5.668, 10.071], [2.824, 1.546, 9.813], [8.402, 8.609, 14.019], [6.212, 1.264, 15.866], [2.437, 1.577, 14.844], [8.29, 9.637, 19.398], [0.825, 6.866, 22.099], [4.219, 7.606, 16.276], [9.293, 5.144, 17.695], [7.825, 5.5, 23.575], [9.575, 4.201, 23.204], [4.327, 1.617, 22.102], [4.327, 5.497, 23.571], [9.691, 5.726, 19.499], [4.584, 2.258, 16.858], [5.982, 2.519, 18.69], [10.194, 5.2, 14.797], [6.073, 9.449, 23.201], [6.078, 4.204, 23.202], [9.605, 9.01, 16.261], [0.999, 9.347, 16.632], [6.074, 7.977, 21.809], [4.45, 1.133, 19.766], [0.824, 1.615, 22.103], [7.876, 6.581, 19.998], [0.824, 8.306, 23.624], [7.823, 0.248, 23.579], [6.449, 10.104, 19.535], [9.562, 0.725, 19.337], [9.573, 9.451, 23.202], [2.576, 2.726, 21.818], [9.575, 2.727, 21.816], [7.822, 8.306, 23.621], [4.328, 3.057, 23.628], [3.451, 9.757, 12.744], [2.541, 8.934, 19.396], [1.492, 7.606, 17.343], [4.184, 6.407, 20.007], [4.322, 0.248, 23.574], [9.575, 7.976, 21.812], [2.575, 7.978, 21.812], [0.774, 4.29, 19.274], [7.824, 6.865, 22.097], [2.91, 4.821, 19.605], [1.626, 9.21, 14.695], [4.324, 6.865, 22.097], [2.576, 4.201, 23.204], [0.865, 1.41, 20.09], [0.826, 5.496, 23.572], [2.049, 2.526, 17.781], [6.051, 5.692, 19.554], [3.522, 4.785, 15.064], [0.774, 6.89, 19.861], [2.774, 6.296, 16.119], [6.863, 2.983, 16.818], [7.826, 3.058, 23.629], [7.519, 1.577, 19.904], [9.572, 5.448, 21.616], [2.72, 0.076, 17.19], [7.825, 1.614, 22.104], [2.91, 5.406, 17.804], [0.824, 3.055, 23.632], [2.568, 0.199, 21.618], [0.427, 10.178, 18.363], [2.575, 5.45, 21.618], [9.571, 0.199, 21.619], [2.466, 0.302, 19.344], [4.325, 8.305, 23.625], [6.072, 0.199, 21.618], [7.524, 4.852, 16.681], [4.653, 3.907, 19.469], [0.822, 0.246, 23.576], [6.077, 5.449, 21.614], [6.078, 2.728, 21.815], [2.574, 9.452, 23.202], [7.15, 4.176, 18.931], [0.743, 4.268, 16.181], [5.764, 3.023, 14.265], [8.795, 6.544, 15.584], [9.697, 2.248, 17.95], [3.855, 1.73, 12.426], [7.532, 2.976, 13.904], [6.385, 0.583, 17.762], [6.284, 5.508, 15.155], [1.67, 7.806, 18.928], [1.171, 6.673, 14.635], [9.731, 2.649, 11.25], [5.704, 7.84, 17.103], [5.585, 8.532, 18.689], [5.055, 4.678, 14.297], [7.541, 5.938, 11.183], [3.555, 0.685, 13.765], [8.536, 4.0, 14.949], [0.469, 3.406, 17.726], [6.302, 6.247, 17.606], [1.823, 3.095, 11.675], [2.986, 1.689, 16.524]]}, "run_times": ["melt and quench of 2 cells with the learned potential PET-MAD, 64 runs (166 atoms): 2,776 to 7,722 s each on 4 vCPUs (AMD EPYC, Intel Xeon).", "r²SCAN relaxation, 128 runs (166 atoms): 108 to 814 s each on 16 vCPUs (AMD EPYC, Intel Xeon).", "HSE06 single point, 4 runs (166 atoms): 473 to 689 s each on 16 vCPUs (AMD EPYC)."]}